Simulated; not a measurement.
{"formula": "LiBaGaSb2", "space_group": "I-4m2", "property": "orbital make-up of the electronic states", "method": {"name": "r²SCAN+rVV10, with Löwdin's projections of the states", "program": "our DFT code", "known_error": "In our tests on 61 crystals, our DFT code and VASP agreed within 0.05 eV on a centre and 1 point on a share nine times in ten, but another choice of orbitals often changes a share by 10 to 60% of itself, and typically moves a centre by 0.1 eV, or by 0.3 for an early metal's d and 0.7 for a metal's p."}, "notes": ["Our DFT code projects the states on free atoms' orbitals, made orthogonal by Löwdin's method, and our own script averages over energy, so counts and shares are approximate.", "A shell's centre is the mean energy of the middle 80% of its filled states, over all its element's atoms, and its marks are the means around their 10% and 90% points. Its count includes its share of the bonds, so a formally empty shell has one too.", "Energies are from the valence-band top, and states are counted down to −17 eV. A shell may have gaps between its marks, so its centre is a mean and needn't be a level. Weight in a distant band can pull a mark far out, and the centre too.", "The shares of the highest filled and the lowest empty state are means over any states that are degenerate with them. Those within 0.3 eV can differ, since a flatter band nearby can outweigh that state.", "The rest of the states lies in shells that aren't named, such as most elements' outer s, or in no orbital, as between the atoms. Most metals' empty p shells aren't projected on, so their neighbours' counts and shares take in part of that weight.", "The empty d shell of Ba is projected on for the shares, and not for the counts.", "The d shell of Ba is wide enough to take in part of the neighbours' states, so its weight in the filled states can be too high.", "These states are calculated without spin–orbit coupling, which would split Ba 5p and Sb 5p, and could mix or swap the make-up of the band edges.", "The remaining notes are on the crystal's structure and ground state.", "With spin–orbit coupling a gap in r²SCAN+rVV10 is usually too narrow, so it needn't be nearer the real one than the gap without."], "caution": "The crystal's structure or ground state is in some doubt; see the notes after the results.", "structure": {"cell": {"a": 4.376, "c": 14.396}, "sites": [["Li", "2a", 0, 0, 0], ["Ba", "2c", 0, 0.5, 0.25], ["Ga", "2b", 0, 0, 0.5], ["Sb", "4f", 0, 0.5, 0.6163]], "relaxed_in": "r²SCAN+rVV10", "starting_structure": "a calculated one from the Alexandria database"}, "values": {"filled_shells": {"Ba 5p": {"electrons_per_atom": 6.0, "centre_eV": -14.29, "lower_mark_eV": -14.5, "upper_mark_eV": -14.0}, "Ga 4s": {"electrons_per_atom": 1.2, "centre_eV": -7.08, "lower_mark_eV": -10.4, "upper_mark_eV": -4.3}, "Ga 4p": {"electrons_per_atom": 2.1, "centre_eV": null, "lower_mark_eV": null, "upper_mark_eV": -1.8}, "Sb 5s": {"electrons_per_atom": 1.6, "centre_eV": -9.19, "lower_mark_eV": -10.5, "upper_mark_eV": -4.8}, "Sb 5p": {"electrons_per_atom": 4.2, "centre_eV": -2.38, "lower_mark_eV": -5.1, "upper_mark_eV": -0.8}}, "shares_within_0.3_eV_of_the_valence_band_top_percent": {"Sb 5p": 83, "Ba 5d": 9, "Ga 4p": 3, "Ga 4s": 2, "Sb 5s": 1, "the rest": 3}, "shares_within_0.3_eV_of_the_conduction_band_bottom_percent": {"Ba 5d": 52, "Sb 5p": 17, "Ga 4s": 13, "Ga 4p": 5, "Sb 5s": 4, "the rest": 9}, "shares_of_the_highest_filled_state_percent": {"Sb 5p": 89, "Ba 5d": 4, "Ga 4p": 2, "Sb 5s": 1, "the rest": 4}, "shares_of_the_lowest_empty_state_percent": {"Ga 4s": 45, "Sb 5p": 16, "Sb 5s": 14, "Ba 5d": 9, "the rest": 16}}, "ground_state": {"method": "r²SCAN+rVV10", "program": "our DFT code", "energy_above_hull_meV_per_atom": 13, "magnetic_order": "none"}, "notes_on_the_results": {"notes": ["Part of Ga 4p lies far down, among the s bands, which pull its lower mark down to −9.6 eV, and can pull its centre too, which comes out at −4.28 eV, so neither is given as a value.", "The highest energy at which Ba 5p holds most of the states is −14.10 eV, and the next band begins 2.95 eV above that.", "The remaining notes are on the crystal's structure and ground state.", "In r²SCAN+rVV10, a gap as narrow as this crystal's is often half the real one, or less."]}, "run_times": {"this_property": ["Our DFT code, r²SCAN+rVV10 single point with density of states, 2 runs (5 atoms, 7×7×7 k-mesh, 13×13×13 k-mesh for the density of states): 10 to 26 s each on 16 vCPUs.", "Of these, the runs added for the analysis of the shells (methods run: r²SCAN+rVV10) used 6.9 vCPU-minutes.", "Of these, the runs added for the analysis of the band edges (methods run: r²SCAN+rVV10) used 2.7 vCPU-minutes.", "A calculation may also rest on runs that weren't added for it."]}}